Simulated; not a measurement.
{"formula": "Mg(OH)2", "space_group": "P-3m1", "property": "relaxed structure and ground state", "method": {"name": "AM05", "program": "VASP 6.6.1", "in_general": "The crystal is relaxed with density functional theory in VASP, a plane-wave PAW code, using AM05, a GGA functional, with spin. DFT starts from a learned potential's guess (PET-MAD or PET-OMat) where that lies near the starting structure, and from the starting structure too where the guess goes far. A few collinear magnetic orders are tried wherever a moment survives, and the relaxation keeps the starting symmetry unless such an order lowers it. All this is at 0 K, for perfectly ordered crystals, without zero-point energy, spin–orbit coupling, a Hubbard U or long-range dispersion forces. VASP gives the energies, forces and stresses, and our own optimiser moves the atoms and the cell, with the stress corrected for the finite cutoff."}, "values": {"volume_Å3_per_atom": 8.12, "density_g_per_cm3": 2.39, "band_gap_eV": 4.35, "least_direct_gap_eV": 4.35, "magnetic_order": "none"}, "structure": {"cell": {"a": 3.165, "c": 4.679}, "sites": [["Mg", "1a", 0, 0, 0], ["O", "2d", "1/3", "2/3", 0.2221], ["H", "2d", "1/3", "2/3", 0.4299]], "relaxed_in": "AM05", "starting_structure": "a measured one from the Crystallography Open Database", "before_relaxation": {"space_group": "P-3m1", "cell": {"a": 3.142, "c": 4.766}, "sites": [["Mg", "1a", 0, 0, 0], ["O", "2d", "1/3", "2/3", 0.2216], ["H", "2d", "1/3", "2/3", 0.4303]]}}, "measured": ["Measured at an unlisted temperature: a = 3.142 Å and c = 4.766 Å (Neues Jahrbuch für Mineralogie. Monatshefte, page 137, 1967; COD 1000054). The relaxed volume is 0.4% smaller. In the measured cell, the relaxed fractional coordinates put every atom within 0.01 Å of its measured place."], "notes_on_the_results": {"notes": ["Relaxed Mg(OH)₂: space group P-3m1, 5 atoms in the primitive cell, 8.12 Å³ per atom, 2.39 g/cm³", "Neighbours: Mg has 6 O at 2.10 Å [MgO₆ octahedron, angles 82 to 98°]. O has 1 H at 0.97 Å and 3 Mg at 2.10 Å. H has 1 O at 0.97 Å, and faces 3 O at 2.45 Å (O–H···O 132°). The shortest Mg–Mg distance is 3.16 Å.", "The strongest bonds, judged by their lengths, form layers, and the shortest contact between those is H–H at 1.94 Å. Between atoms other than H it is O–O at 3.18 Å.", "Elemental O couldn't be calculated in AM05, so there is no formation energy.", "Magnetism: no moments survive from a start with parallel spins.", "Band gap (AM05): 4.35 eV, direct, at Γ."]}, "run_times": {"this_calculation": ["VASP, AM05 single point (5 atoms, 144 k-points, spin-polarised, light settings): 10 s on 16 vCPUs (AMD EPYC).", "The learned potential PET-OMat, finite-difference Hessian to precondition DFT's relaxation, 2 runs (5 atoms): 9 to 10 s each on 4 vCPUs (AMD EPYC).", "VASP, AM05 relaxation, 2 runs (5 atoms): 22 s (144 k-points, 4 steps) and 31 s (576 k-points, 3 steps) on 16 vCPUs.", "VASP, AM05 single point with band energies (5 atoms, 245 k-points, bands at 196 k-points): 20 s on 16 vCPUs (AMD EPYC).", "Together these used 23 vCPU-minutes."]}}